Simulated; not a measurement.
{"material": "amorphous Ti₅₉Si₄₁ oxide", "family": "optical oxide films and glasses", "design": {"base": "Ti", "second": "Si", "second_percent": 41, "third": null, "third_percent": 0, "fourth": null, "fourth_percent": 0}, "nominal_atomic_percent": {"O": 66.67, "Si": 13.67, "Ti": 19.67}, "method": "One cell of this glass, which learned potentials quenched from the melt and DFT then relaxed. One cell's values scatter about the glass's. Springs kept the hot anions from pairing. So fast a quench leaves more disorder than a real glass has, and the composition may really crystallise or unmix. VASP then calculated the cells in r²SCAN+rVV10 at one k-point, without spin. A cell counts as relaxed if no force is over 0.15 eV/Å. A learned potential proposes how the ions follow a strain or a field, and directions in which it slides are pinned. That can leave one cell's modulus a fifth too high. The moduli are Voigt's averages, an upper bound. Neighbours are counted within 1.32 times the cation's usual distance to its three nearest anions, and their means are over the cations. The mean bond length averages each kind of bond's median. The formation energy is from the elements' crystals and molecules, whose runs had their own cutoff and k-meshes, with no correction. The electrons' responses are plain r²SCAN's. The spectrum is of independent electrons on a finer mesh, with the empty bands raised by HSE06's shift. Tauc's line is fitted where α is 30,000 to 200,000 per cm, and no gap is given where it ends well below the cells' lowest transitions. The index is at 633 nm, from ε∞ in a finite field, with that spectrum's dispersion.", "check_against_measurements": {"summary": "Against measurements on dense films and bulk glasses of oxides and oxynitrides, this method's mean error, and its root-mean-square error in a change, were: density 1% low and 5% (45 cases); Young's modulus 18% low and 21% (29 cases); index 1% high and 3% (34 cases); dielectric constant κ 3% low and 37% (76 cases); Tauc gap 13% low and 23% (31 cases, and 1 with no value). Over amorphous materials of all sorts, they were 1% high and 2% for 50 bond lengths, and 1% high and 13% for 53 coordination numbers. No formation energy or thermal conductivity was compared.", "properties": {"density": {"bar": "met", "least_change_taken_as_resolved": "12%"}, "Young's modulus": {"bar": "missed, with an error in a change of 21% (23% among films), against a bar of 11% and 64% for predicting no change", "least_change_taken_as_resolved": "26%"}, "refractive index": {"bar": "missed, with an error in a change of 4.1% among films, against a bar of 3.5% and 19% for predicting no change", "least_change_taken_as_resolved": "7%"}, "dielectric constant κ": {"bar": "missed, with an error in a change of 37% (45% among films), against a bar of 15% and 90% for predicting no change", "least_change_taken_as_resolved": "57%"}, "Tauc gap": {"bar": "missed, with an error in a change of 23%, against a bar of 9% and 39% for predicting no change", "least_change_taken_as_resolved": "26%"}, "mean bond length": {"bar": "missed, with an error in a change of 2.7% among films, against a bar of 2% and 22% for predicting no change", "least_change_taken_as_resolved": "4%"}, "mean coordination number": {"bar": "missed, with an error in a change of 13% (15% among films), against a bar of 10% and 69% for predicting no change", "least_change_taken_as_resolved": "17%"}}}, "atoms_in_the_cell": {"O": 66, "Si": 13, "Ti": 20}, "density_g_per_cm3": 2.957, "youngs_modulus_gpa": 66.498, "mean_coordination": 4.485, "mean_bond_length_angstrom": 1.774, "formation_energy_ev_per_atom": -3.134, "bulk_modulus_gpa": 44.438, "shear_modulus_gpa": 26.587, "failures": [], "structure_from_the_learned_potential": {"cubic_cell_side_angstrom": 10.987, "positions_angstrom": {"O": [[6.162, 1.082, 9.595], [0.728, 4.77, 10.53], [2.371, 9.121, 4.579], [1.669, 2.401, 10.85], [6.871, 0.115, 3.513], [8.519, 2.731, 10.251], [2.394, 5.425, 7.973], [8.606, 5.381, 10.729], [2.05, 0.625, 5.299], [4.493, 4.667, 6.494], [2.792, 6.856, 5.708], [2.247, 1.022, 8.254], [8.434, 1.04, 1.01], [8.834, 9.464, 1.874], [10.278, 1.319, 6.219], [3.301, 6.415, 1.927], [4.237, 10.805, 3.913], [5.225, 10.653, 1.514], [6.445, 3.821, 8.701], [3.401, 4.571, 3.957], [6.399, 4.146, 4.175], [4.45, 2.08, 5.401], [0.403, 10.45, 0.607], [6.624, 3.064, 0.849], [2.401, 7.201, 10.333], [9.36, 8.139, 7.121], [8.433, 2.406, 3.035], [7.999, 1.109, 8.054], [6.999, 2.503, 6.345], [9.224, 3.737, 5.418], [0.827, 9.619, 9.193], [8.335, 5.853, 8.101], [5.243, 6.202, 8.931], [4.363, 1.777, 0.214], [9.442, 8.309, 4.138], [5.02, 8.218, 10.642], [7.427, 7.783, 9.578], [10.367, 3.21, 1.174], [2.678, 9.171, 1.296], [5.488, 10.972, 6.921], [1.72, 10.985, 2.866], [10.912, 6.745, 8.826], [10.048, 0.248, 3.693], [1.747, 4.19, 1.891], [7.823, 6.289, 5.042], [7.107, 10.182, 10.71], [9.645, 8.676, 10.327], [9.626, 6.982, 1.689], [3.585, 3.963, 9.754], [9.738, 0.208, 9.714], [4.372, 2.35, 8.045], [2.703, 9.153, 7.196], [7.987, 4.873, 2.164], [5.572, 8.706, 8.104], [7.167, 9.125, 5.923], [7.207, 7.263, 1.122], [9.986, 5.156, 3.628], [5.072, 1.981, 2.729], [9.348, 3.484, 8.053], [2.199, 3.207, 6.425], [4.332, 4.137, 1.517], [0.398, 8.682, 2.485], [0.663, 5.096, 5.665], [4.703, 8.683, 5.659], [3.697, 10.519, 9.85], [0.397, 2.867, 4.187]], "Si": [[5.149, 2.785, 1.306], [9.82, 8.334, 2.58], [2.677, 10.629, 4.137], [8.347, 6.093, 1.178], [3.149, 4.849, 2.352], [5.39, 0.396, 2.955], [1.285, 9.819, 1.788], [5.813, 7.667, 9.31], [3.128, 8.393, 5.814], [10.641, 9.996, 10.225], [0.844, 3.602, 0.658], [5.759, 9.395, 6.646], [10.673, 4.232, 4.729]], "Ti": [[4.852, 3.762, 4.88], [8.166, 4.767, 4.118], [2.392, 10.227, 8.603], [1.386, 5.98, 9.409], [8.17, 4.353, 9.163], [8.493, 0.591, 2.781], [6.155, 1.554, 7.627], [3.1, 1.799, 6.605], [5.26, 10.903, 10.708], [7.973, 8.739, 0.302], [8.447, 7.905, 5.568], [8.502, 3.022, 1.268], [0.208, 1.174, 4.73], [4.778, 4.512, 8.387], [9.18, 7.302, 8.681], [8.827, 2.352, 6.81], [3.478, 7.698, 0.636], [8.118, 0.984, 10.002], [2.402, 5.154, 6.202], [3.152, 2.24, 9.806]]}}, "structure_relaxed_by_dft": {"cubic_cell_side_angstrom": 11.012, "positions_angstrom": {"O": [[6.189, 1.073, 9.614], [0.748, 4.763, 10.552], [2.372, 9.154, 4.597], [1.697, 2.405, 10.89], [6.886, 0.117, 3.491], [8.548, 2.735, 10.275], [2.342, 5.458, 7.995], [8.595, 5.342, 10.806], [2.06, 0.644, 5.302], [4.496, 4.699, 6.532], [2.807, 6.882, 5.747], [2.272, 1.045, 8.276], [8.445, 1.055, 1.011], [8.864, 9.485, 1.86], [10.284, 1.312, 6.228], [3.324, 6.433, 1.916], [4.243, 10.844, 3.925], [5.215, 10.663, 1.509], [6.476, 3.802, 8.71], [3.416, 4.593, 3.95], [6.414, 4.127, 4.227], [4.476, 2.106, 5.406], [0.393, 10.467, 0.609], [6.644, 3.075, 0.847], [2.418, 7.222, 10.338], [9.385, 8.142, 7.127], [8.451, 2.438, 3.045], [8.035, 1.132, 8.088], [7.043, 2.484, 6.355], [9.252, 3.744, 5.443], [0.837, 9.654, 9.217], [8.347, 5.863, 8.153], [5.271, 6.201, 8.957], [4.394, 1.787, 0.184], [9.449, 8.325, 4.139], [5.034, 8.231, 10.661], [7.442, 7.795, 9.611], [10.393, 3.21, 1.173], [2.679, 9.188, 1.276], [5.514, 11.0, 6.934], [1.732, 11.002, 2.858], [10.913, 6.771, 8.89], [10.084, 0.261, 3.672], [1.745, 4.21, 1.901], [7.84, 6.287, 5.079], [7.114, 10.206, 10.741], [9.662, 8.697, 10.349], [9.631, 6.993, 1.702], [3.585, 3.966, 9.732], [9.746, 0.195, 9.742], [4.409, 2.343, 8.049], [2.72, 9.202, 7.208], [7.972, 4.893, 2.204], [5.592, 8.714, 8.115], [7.192, 9.146, 5.944], [7.216, 7.283, 1.129], [9.993, 5.139, 3.631], [5.089, 1.972, 2.708], [9.381, 3.507, 8.085], [2.233, 3.23, 6.434], [4.328, 4.132, 1.5], [0.397, 8.697, 2.485], [0.656, 5.103, 5.673], [4.717, 8.711, 5.668], [3.714, 10.545, 9.858], [0.396, 2.861, 4.203]], "Si": [[5.161, 2.788, 1.295], [9.84, 8.356, 2.582], [2.679, 10.662, 4.143], [8.346, 6.104, 1.208], [3.159, 4.866, 2.343], [5.395, 0.388, 2.949], [1.287, 9.834, 1.785], [5.828, 7.676, 9.328], [3.14, 8.426, 5.828], [10.664, 10.013, 10.249], [0.856, 3.602, 0.667], [5.777, 9.416, 6.662], [10.695, 4.228, 4.736]], "Ti": [[4.845, 3.804, 4.91], [8.176, 4.763, 4.146], [2.399, 10.269, 8.617], [1.371, 6.005, 9.448], [8.194, 4.356, 9.203], [8.513, 0.636, 2.788], [6.189, 1.554, 7.649], [3.13, 1.812, 6.608], [5.269, 10.923, 10.731], [7.981, 8.762, 0.311], [8.461, 7.915, 5.575], [8.519, 3.057, 1.252], [0.199, 1.167, 4.744], [4.816, 4.505, 8.403], [9.191, 7.333, 8.699], [8.86, 2.362, 6.846], [3.489, 7.717, 0.628], [8.13, 0.985, 10.035], [2.381, 5.187, 6.235], [3.159, 2.237, 9.814]]}}, "run_times": ["melt and quench on the learned potential PET-MAD-S 1.6 (with VASP's single points, to correct its pressure), 6 runs (99 to 102 atoms): 6,493 to 9,279 s each on 4 vCPUs (AMD EPYC).", "r²SCAN+rVV10 relaxation in VASP, 6 runs (99 to 102 atoms): 266 to 2,170 s each on 16 vCPUs (AMD EPYC, Intel Xeon).", "r²SCAN response to a field in VASP, 4 runs (102 atoms): 2,066 to 2,702 s each on 16 vCPUs (AMD EPYC).", "r²SCAN response to a field in VASP (again, by damped steps, as the Born charges had missed their sum rule), 3 runs (102 atoms): 1,413 to 3,300 s each on 16 vCPUs (AMD EPYC, Intel Xeon).", "r²SCAN+rVV10 force constants in VASP, 4 runs (102 atoms): 668 to 1,151 s each on 16 vCPUs (AMD EPYC, Intel Xeon).", "r²SCAN+rVV10 elastic constants in VASP, 6 runs (99 to 102 atoms): 997 to 2,091 s each on 16 vCPUs (AMD EPYC, Intel Xeon).", "HSE06 levels in VASP, 4 runs (102 atoms): 197 to 332 s each on 16 vCPUs (AMD EPYC, Intel Xeon).", "r²SCAN optical spectrum in VASP, 4 runs (102 atoms): 674 to 957 s each on 16 vCPUs (AMD EPYC)."]}